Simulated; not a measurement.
{"formula": "ZrZnAl4", "space_group": "Cmmm", "property": "relaxed structure and formation energy", "method": {"name": "r²SCAN", "program": "dft", "known_error": "On alloys and other crystals with few anions or none in our tests, it missed measured formation enthalpies by 0.05 eV per atom and volumes by 1.5% on average. Its competing phases and elements may have used any of our builds. Put on one zero, their energies agreed within 0.13 meV per atom in nine of ten, but about one magnetic run in fifty ended in another state."}, "notes": ["A learned potential took the relaxation's first steps, and DFT finished it. No distortion of lower symmetry was looked for, except any that an order of spins or orbitals brings, so the crystal may be unstable against one.", "The hull is built from a list of measured and predicted phases of these elements, in the same method. Most of those were relaxed by a learned potential and then loosely by DFT, which in a few left the potential's cell as it was.", "In our tests the cohesive energies of 22 transition metals missed by 0.4 eV per atom on average, and a compound carries its elements' errors in proportion.", "The states at the Fermi level are averaged over about 0.1 eV.", "A label such as Al1 counts that element's sites, in the structure's order.", "The formation energy is relative to ω-Zr (lower in r²SCAN than its usual form), hcp Zn and fcc Al.", "Our list of phases has no other structure of this formula, so none was compared."], "structure": {"cell": {"a": 4.096, "b": 12.276, "c": 3.977}, "sites": [["Zr", "2a", 0, 0, 0], ["Zn", "2c", 0.5, 0, 0.5], ["Al", "4i", 0, 0.3333, 0], ["Al", "4j", 0, 0.1708, 0.5]], "relaxed_in": "r²SCAN", "before_relaxation": {"source": "a calculated one from the Alexandria database", "space_group": "Cmmm", "cell": {"a": 4.148, "b": 12.354, "c": 3.993}, "sites": [["Zr", "2a", 0, 0, 0], ["Zn", "2c", 0.5, 0, 0.5], ["Al", "4i", 0, 0.3339, 0], ["Al", "4j", 0, 0.171, 0.5]]}}, "values": {"formation_energy_eV_per_atom": -0.254, "energy_above_hull_meV_per_atom": 96, "cohesive_energy_eV_per_atom": 3.84, "band_gap_eV": 0.0, "states_at_fermi_level_per_eV_per_atom": 0.41, "unenhanced_sommerfeld_coefficient_mJ_per_K2_per_mol_of_atoms": 0.98, "density_g_per_cm3": 4.39, "volume_Å3_per_atom": 16.66, "magnetic_order": "none", "dimensions_of_bonding": 3, "is_polar": false, "nearest_neighbours_Å": {"Al–Al": 2.82, "Zn–Al": 2.85, "Zr–Zn": 2.85}, "neighbours": {"Zr": "4 Zn at 2.85 Å and 8 Al (4 at 2.89 and 4 at 2.90 Å) [cuboctahedron]", "Zn": "8 Al (4 at 2.85 and 4 at 2.93 Å) and 4 Zr at 2.85 Å [cuboctahedron]", "Al1": "8 Al (2 at 2.82, 4 at 2.85 and 2 at 2.89 Å), 2 Zn at 2.85 Å and 2 Zr at 2.90 Å [cuboctahedron]", "Al2": "8 Al (4 at 2.82 and 4 at 2.85 Å), 2 Zr at 2.89 Å and 2 Zn at 2.93 Å [cuboctahedron]"}, "shortest_distances_of_other_pairs_Å": {"Zr–Zr": 3.98, "Zn–Zn": 3.98}, "lowest_mixture_of_other_formulas": [{"formula": "ZrAl3", "space_group": "I4/mmm", "share_of_atoms": 0.667, "formation_energy_eV_per_atom": -0.525, "structure_is_from": "the Materials Project"}, {"formula": "Al", "share_of_atoms": 0.167}, {"formula": "Zn", "share_of_atoms": 0.167}], "energy_above_that_mixture_meV_per_atom": 96}, "notes_on_the_results": {"notes": ["No lower state came from starting with parallel or opposed spins."]}, "run_times": {"relaxation_and_ground_state": ["The learned potential PET-MAD, first guess at the structure, which DFT may not use (6 atoms): 15 s on 4 vCPUs (AMD EPYC).", "r²SCAN single point, 8 runs: from 6 s (6 atoms, 288 k-points, light settings) to 19 s (12 atoms, 144 k-points, spin-polarised, light settings) on 4 vCPUs (Intel Xeon), summing to 98 s.", "r²SCAN single point, 2 runs (12 atoms, 144 k-points, spin-polarised, light settings): 6 to 7 s each on 16 vCPUs (Intel Xeon).", "r²SCAN relaxation (6 atoms, 378 k-points, 6 steps): 19 s on 4 vCPUs (Intel Xeon).", "r²SCAN relaxation (6 atoms, 864 k-points, 4 steps): 13 s on 16 vCPUs (Intel Xeon).", "r²SCAN single point with band energies (6 atoms, 480 k-points, bands at 358 k-points): 7 s on 16 vCPUs (Intel Xeon).", "Together these used 18 vCPU-minutes."]}}